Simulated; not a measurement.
{"formula": "HfTi3O8", "space_group": "P-1", "property": "point defect", "of": {"defect": "Al on Ti's site", "site": ["Ti", "2i", 0.2349, 0.7904, 0.5234]}, "method": {"name": "r²SCAN supercell at one k-point, searched from several starting structures in PBEsol, relaxed in VASP, given its energies by single points in our DFT code, corrected for its size, and set against HSE06's band edges", "program": "VASP 6.6.1 for the supercells' structures, with our DFT code for their energies, our DFT code for the band edges and the permittivity, and pydefect 0.10.1 for the correction", "known_error": "Twenty-four acceptors' levels were 0.26 eV from measured ones on average, and mostly too deep; formation energies were 0.5 eV off for Schottky and Frenkel pairs, nearly all in halides, and a like calculation of neutral oxygen vacancies was 0.8 eV off. All those tests but the oxygen vacancies' had VASP's energies for the supercells, and not our DFT code's. The cells weren't relaxed again in our DFT code, which would usually change the energies only slightly."}, "notes": ["Charges from +1 to −1 were calculated, in a supercell of 96 atoms whose images lie 10.3 Å apart. There, at one mean-value k-point, away from Γ, VASP relaxed nine defect structures with PBEsol, and then, with r²SCAN, the best at each charge that the defect held. A relaxation stops, often at its first step in the second functional, once it is predicted to gain under 4 meV more in the first or 8 meV in the second, and that gain is counted. One that runs out of steps may have up to 50 meV left. The size correction (after Kumagai and Oba) uses a static permittivity of 20 to 37 by axis. Of three sites it is on the one that is lowest at a charge of −1, by 0.21 and 0.27 eV in PBEsol. Its other charges were started only there, and on another site its levels may differ.", "This Al has no valence electron left to give once the defect's charge is −1, so at +1 the further holes are on the host's atoms, some of which may have formed a new bond. Only the nearest neighbours are listed, so longer bonds may be left out. In such a compound of Ti, HSE06's gap may be too wide as well as too narrow, and the levels' depths err with it. The edges' error also passes into the formation energies of charged states, and of those with a shallow or localised carrier.", "The remaining notes are on the crystal's structure and ground state.", "The gap in r²SCAN is typically 20 to 30% too narrow, by our tests."], "caution": "Some of these results are doubtful; see the notes after them.", "structure": {"cell": {"a": 4.891, "b": 5.16, "c": 9.853, "alpha": 91.16, "beta": 90.99, "gamma": 99.23}, "sites": [["Hf", "2i", 0.2148, 0.2923, 0.228], ["Ti", "2i", 0.2172, 0.2761, 0.7245], ["Ti", "2i", 0.2349, 0.7904, 0.5234], ["Ti", "2i", 0.2372, 0.7901, 0.0265], ["O", "2i", 0.0377, 0.0412, 0.3764], ["O", "2i", 0.0461, 0.0427, 0.8702], ["O", "2i", 0.0598, 0.5562, 0.3781], ["O", "2i", 0.0687, 0.5327, 0.881], ["O", "2i", 0.4231, 0.6312, 0.6524], ["O", "2i", 0.4411, 0.1368, 0.5934], ["O", "2i", 0.4409, 0.6567, 0.1605], ["O", "2i", 0.4441, 0.1448, 0.0863]], "relaxed_in": "r²SCAN", "starting_structure": "an ordered model of a disordered alloy, made by putting other elements into a structure from the Materials Project or the Crystallography Open Database and relaxing it with the learned potential PET-OMat"}, "values": {"host_band_gap_eV": 4.06, "stable_charges": [1, -1], "transition_levels": [{"charges": "+1/-1", "above_valence_band_eV": 0.86, "below_conduction_band_eV": 3.2}], "formation_energy_with_fermi_level_at_valence_band_top_eV": {"+1": null, "-1": 2.66}, "formation_energy_with_fermi_level_in_mid_gap_eV": 0.63, "growth_for_these_energies": {"favours_the_defect": "most", "chemical_potentials_from_elements_at_0_K_eV": {"Al": -6.62, "Ti": -7.78}, "in_equilibrium_with": ["the phases into which the crystal would decompose, in its place", "O₂ gas at 1000 K and 1 bar", "solid HfO₂ from the Materials Project", "solid Al₂O₃ from the Materials Project"]}}, "ground_state": {"method": "r²SCAN", "program": "our DFT code", "energy_above_hull_meV_per_atom": 50, "magnetic_order": "none"}, "notes_on_the_results": {"notes": ["Aligned by the mean electrostatic potential, HSE06's valence-band top lies 0.63 eV below r²SCAN's, and its conduction-band bottom 0.57 eV above r²SCAN's, whose gap is 2.85 eV with the supercell's settings. These values leave out spin–orbit coupling, which hardly changes the ground state's gap. Unless it is said below, a deep level stays put while those edges move, so its depth changes by that edge's shift.", "The formation energies and levels are from single points in our DFT code with r²SCAN, at the same k-point, on the structures that VASP relaxed: the perfect cell's and the defect's at charges of +1, 0 and −1, and also as the trapped hole distorts it. The elements' energies are our DFT code's too, as the chemical potentials are. The structures, the spins, the orbitals that decide which states count and the relaxation that follows a capture are VASP's. So are r²SCAN's own gap and band edges above.", "The level (+1/−1) takes more than one electron at once (negative U), and there the charge 0 lies 0.12 eV higher with its hole self-trapped (and its self-interaction taken out).", "At a charge of −1, it has 6 O at 1.87 to 2.07 Å, where Ti had 6 O at 1.84 to 2.26 Å. At a charge of +1, it has 6 O at 1.82 to 2.05 Å, where Ti had 5 O at 1.84 to 2.01 Å, and lies 0.4 Å off the site, and one O atom has moved 0.9 Å off its site.", "These energies put the crystal 50 meV per atom above its competing phases of other formulas, so it is taken as level with them, which narrows the chemical potentials' range or fixes them.", "The following capture's numbers are only for information, and aren't settled, since one of its two states is never stable. At a charge of 0 the defect can capture an electron from the conduction-band bottom, which frees 3.32 eV. The atoms then move, by 2.2 amu^½ Å in mass-weighted distance, and give 0.94 eV to phonons, so the emission peaks at 2.38 eV. Of that relaxation, 0.25 eV is the correction for the cell's size, mostly for the ions' polarisation beyond it. The motion and its forces are only those within the cell. By the forces that set off that motion, the phonons' mean energy is 55 meV, and so the Huang–Rhys factor is 17. That makes the band 0.54 eV wide at half its height in the cold, and 0.60 eV at 300 K. The two states' parabolas cross 1.5 eV up, which is the classical barrier to capture without light. Any error in HSE06's gap passes into these energies. This capture is at the level (0/−1), 0.74 eV above the valence-band top and 3.32 eV below the conduction-band bottom. That isn't among the levels above, since the state at a charge of 0 misses being stable by 0.12 eV where it comes nearest. In that state the hole traps itself. 71% of its orbital is on one O, with 6% on another O nearby. The first O's bond to Al, of 1.91 Å, lengthens by 0.05 Å, its bond to Ti, of 2.01 Å, lengthens by 0.20 Å, and its bond to Hf, of 2.07 Å, lengthens by 0.13 Å.", "With the Fermi level at the valence-band top, the formation energy is 1.92 eV at a charge of 0. By these runs that charge is never stable.", "O₂ is taken as no richer than at 1000 K and 1 bar, and all else is at 0 K. With the Fermi level less than 1.40 eV below the conduction-band bottom its energy is below zero, so it would form until it had pushed the Fermi level back. No growth is in equilibrium with so unstable a crystal. Its own atoms' chemical potentials are on average 0.05 eV higher than those that are used, and one element's may be several times that, which would shift the formation energies, but not the levels.", "With two or more holes, this defect may have a lower structure than the search found, since two O atoms can then bond, and not every pair was tried. So the values that this is likeliest to change aren't given, and the others are for the structures that were found."]}, "run_times": {"this_property": ["Our DFT code, r²SCAN single point, 6 runs: from 12 s (96 atoms, 1 k-point) to 4.4 min (96 atoms, 1 k-point, spin-polarised) on 4 vCPUs, summing to 10 min.", "Our DFT code, HSE06 single point with band energies (24 atoms, 50 k-points, bands at 5 k-points): 3.5 min on 16 vCPUs (AMD EPYC).", "Our DFT code, r²SCAN single point with band energies (24 atoms, 96 k-points, bands at 4 k-points): 9 s on 16 vCPUs (AMD EPYC).", "Our DFT code, r²SCAN single point with band energies (24 atoms, 96 k-points, bands at 14 k-points): 78 s on 4 vCPUs (Intel Xeon).", "Our DFT code, r²SCAN DFPT Γ-point phonons, permittivity and Born charges with their ground state (24 atoms, 64 k-points, 64-point k-mesh for the density and further k-points of its own for the field's response): 1.7 min on 16 vCPUs (AMD EPYC).", "pydefect, finite-size charge corrections, 19 runs: 2 to 4 s each on 4 vCPUs, summing to 47 s.", "Its runs, timed or not, include those on the perfect crystal, and any on an element, but not those behind its hull of competing phases."]}}